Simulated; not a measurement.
{"formula": "Sc2Ni3Si2", "space_group": "Pbam", "property": "electric field gradients and quadrupole couplings", "method": {"name": "r²SCAN", "program": "our DFT code", "known_error": "In our tests on 74 crystals, 83 quadrupole couplings of various elements lay typically 10% from the measured ones, and within 25% four times in five, though small ones can be far off."}, "notes": ["The gradients are for atoms at rest. Vzz is the tensor's principal value of largest size. A coupling is the size of eQVzz/h, for the isotope's tabulated quadrupole moment Q (Stone, IAEA, INDC(NDS)-0833, 2021). A site's number counts its element's sites in the structure's order."], "caution": "Some of these results are doubtful; see the notes after them.", "structure": {"cell": {"a": 6.069, "b": 8.318, "c": 3.863}, "sites": [["Sc", "4g", 0.1046, 0.3317, 0], ["Ni", "2a", 0, 0, 0], ["Ni", "4h", 0.1956, 0.5843, 0.5], ["Si", "4h", 0.0748, 0.8573, 0.5]], "relaxed_in": "r²SCAN", "starting_structure": "a guess, made by putting other elements into another crystal's structure, and relaxing or resizing it with learned potentials"}, "values": {"sites": {"Sc": {"Vzz_1e21_V_per_m2": 2.09, "asymmetry": 0.83, "Vzz_axis": "at 80° to its shortest bond (to Si)", "isotope": "45Sc", "quadrupole_coupling_size_MHz": 11.1, "highest_NQR_line_MHz": 2.21}, "Ni1": {"Vzz_1e21_V_per_m2": -1.99, "asymmetry": 0.0, "isotope": "61Ni", "quadrupole_coupling_size_MHz": 7.81, "highest_NQR_line_MHz": 3.9}, "Ni2": {"Vzz_1e21_V_per_m2": -0.66, "asymmetry": 0.77, "isotope": "61Ni", "quadrupole_coupling_size_MHz": 2.6, "highest_NQR_line_MHz": 1.42}, "Si": {"Vzz_1e21_V_per_m2": -2.02, "asymmetry": 0.7}}}, "ground_state": {"method": "r²SCAN", "program": "our DFT code", "energy_above_hull_meV_per_atom": 48, "magnetic_order": "none"}, "notes_on_the_results": {"notes": ["The gradient at Ni1 and Ni2 is less sure than the known error says. In our repeats of gradients over 0.3 × 10²¹ V/m² that passed our other checks, our DFT code's and VASP's sizes differed by over a quarter at 17 of 48 sites of Ni and 12 of 44 of Ir, against 4% of all others.", "At Ni1, Ni2 and Si, a coarser mesh of k-points may change the gradient by up to a quarter, or by 0.04 × 10²¹ V/m² where it is small.", "Where the asymmetry is near 1, Vzz's sign and axis say little."]}, "run_times": {"this_property": ["Our DFT code, r²SCAN single point with electric field gradients, 2 runs (14 atoms): 10 s (432 k-points) and 12 s (960 k-points) on 16 vCPUs (AMD EPYC)."]}}